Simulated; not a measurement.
{"formula": "Tc4Si7", "space_group": "P-4c2", "property": "orbital make-up of the electronic states", "method": {"name": "r²SCAN, with Löwdin's projections of the states", "program": "our DFT code", "known_error": "In our tests on 61 crystals, our DFT code and VASP agreed within 0.05 eV on a centre and 1 point on a share nine times in ten, but another choice of orbitals often changes a share by 10 to 60% of itself, and typically moves a centre by 0.1 eV, or by 0.3 for an early metal's d and 0.7 for a metal's p."}, "notes": ["Our DFT code projects the states on free atoms' orbitals, made orthogonal by Löwdin's method, and our own script averages over energy, so counts and shares are approximate.", "A shell's centre is the mean energy of the middle 80% of its filled states, over all its element's atoms, and its marks are the means around their 10% and 90% points. Its count includes its share of the bonds, so a formally empty shell has one too.", "Energies are from the valence-band top, and states are counted down to −12 eV, or −17 for Si 3p. A shell may have gaps between its marks, so its centre is a mean and needn't be a level. Weight in a distant band can pull a mark far out, and the centre too.", "The shares of the highest filled and the lowest empty state are means over any states that are degenerate with them. Those within 0.3 eV can differ, since a flatter band nearby can outweigh that state.", "The rest of the states lies in shells that aren't named, such as most elements' outer s, or in no orbital, as between the atoms. Most metals' empty p shells aren't projected on, so their neighbours' counts and shares take in part of that weight.", "The remaining notes are on the crystal's structure and ground state.", "The crystal lies 13 meV per atom above another structure of this formula, one built by analogy with a form of Re₄Si₇, in space group Cm.", "A real form can lie above another if it is made at high pressure or temperature. DFT can also misrank two forms, as r²SCAN puts rutile above anatase, and hcp Co above bcc.", "In an intermetallic compound, boride, carbide or silicide of a transition metal, the gap in r²SCAN can be too wide as well as too narrow."], "structure": {"cell": {"a": 5.74, "c": 18.032}, "sites": [["Tc", "2a", 0, 0, 0.25], ["Tc", "2c", 0, 0, 0], ["Tc", "4h", 0.5, 0.5, 0.1306], ["Tc", "4i", 0, 0.5, 0.0647], ["Tc", "4i", 0, 0.5, 0.3077], ["Si", "4e", 0.3408, 0.3408, 0.25], ["Si", "8j", 0.1517, 0.1903, 0.3845], ["Si", "8j", 0.1535, 0.3298, 0.6839], ["Si", "8j", 0.2246, 0.3482, 0.959]], "relaxed_in": "r²SCAN", "starting_structure": "a calculated one from the Materials Project"}, "values": {"filled_shells": {"Tc 4d": {"electrons_per_atom": 6.5, "centre_eV": -2.86, "lower_mark_eV": -6.3, "upper_mark_eV": -0.6}, "Si 3p": {"electrons_per_atom": 2.6, "centre_eV": -4.58, "lower_mark_eV": -9.6, "upper_mark_eV": -1.8}}, "shares_within_0.3_eV_of_the_valence_band_top_percent": {"Tc 4d": 87, "Si 3p": 8, "the rest": 5}, "shares_within_0.3_eV_of_the_conduction_band_bottom_percent": {"Tc 4d": 63, "Si 3p": 26, "the rest": 10}, "shares_of_the_highest_filled_state_percent": {"Tc 4d": 99, "the rest": 1}, "shares_of_the_lowest_empty_state_percent": {"Tc 4d": 55, "Si 3p": 37, "the rest": 8}}, "ground_state": {"method": "r²SCAN", "program": "our DFT code", "energy_above_hull_meV_per_atom": 13, "magnetic_order": "none"}, "run_times": {"this_property": ["Our DFT code, r²SCAN single point with density of states (44 atoms, 75 k-points, 300-point k-mesh for the density of states): 2.0 min on 16 vCPUs (AMD EPYC)."]}}